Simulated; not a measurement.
{"formula": "Rb2HgI2Cl2", "space_group": "P2_1/m", "property": "Bader charges", "method": {"name": "r²SCAN+rVV10, with Bader's analysis of the density", "program": "our DFT code", "known_error": "In our tests on over 100 crystals, our DFT code's and VASP's mean charges of an element differed by 0.01 e in the median, and by about 0.3 e at most, in perchlorates, where our DFT code's match a calculation with all the electrons."}, "notes": ["A Bader charge is not an oxidation state: in a salt it's usually smaller, and in an alloy it also counts how the atoms share the space.", "Our own script averages the atoms' charges, and gives any maximum of the density on a bond between two like atoms of a non-metal or metalloid to those atoms.", "The values leave out spin–orbit coupling.", "The remaining notes are on the crystal's structure and ground state.", "The gap of a halide in r²SCAN+rVV10 is typically 25 to 35% too narrow, by our tests.", "With spin–orbit coupling a gap in r²SCAN+rVV10 is usually too narrow, so it needn't be nearer the real one than the gap without."], "structure": {"cell": {"a": 7.698, "b": 7.398, "c": 9.32, "beta": 107.32}, "sites": [["Rb", "2e", 0.1733, 0.25, 0.0379], ["Rb", "2e", 0.1973, 0.25, 0.5556], ["Hg", "2e", 0.7264, 0.25, 0.6785], ["I", "2e", 0.5857, 0.25, 0.3746], ["I", "2e", 0.6072, 0.25, 0.9248], ["Cl", "4f", 0.0177, 0.5005, 0.2605]], "relaxed_in": "r²SCAN+rVV10", "starting_structure": "a calculated one, made by putting other elements into a structure from the Materials Project or the Crystallography Open Database and relaxing it with the learned potential PET-OMat"}, "values": {"mean_charges_e": {"Rb": 0.85, "Hg": 0.55, "I": -0.42, "Cl": -0.71}, "mean_basin_volumes_Å3": {"Rb": 28.4, "Hg": 25.3, "I": 52.3, "Cl": 33.3}}, "ground_state": {"method": "r²SCAN+rVV10", "program": "our DFT code", "energy_above_hull_meV_per_atom": 0, "magnetic_order": "none"}, "run_times": {"this_property": ["Our DFT code, r²SCAN+rVV10 single point with Bader charges (14 atoms, 90 k-points): 11 s on 16 vCPUs (Intel Xeon)."]}}